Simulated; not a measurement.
{"material": "amorphous C₄₃H₃₂Si₁₅B₁₀ at 2.327 g/cm³", "nominal_atomic_percent": {"B": 10.0, "C": 43.0, "H": 32.0, "Si": 15.0}, "how_its_cells_were_made": "Learned potentials (NEPs) cooled 6 melts of about 129 atoms (starting temperature 3900 to 4000 K) at 8.5 to 140 K/ps, at the stated density. Of several coolings of each, the amorphous one of lowest energy was annealed by the learned potential PET-MAD. The amorphous ones were 6 from the NEP fitted to PBEsol. VASP, in r²SCAN+rVV10 without spin, then relaxed each glass's atoms at 0 K. Springs hindered gas molecules from forming while it was hot. The density is an input. So fast a quench leaves far more dangling bonds than a real film has, and the composition may really crystallise or unmix.", "cell": "Number 5 of 6. One cell's values scatter about the glass's.", "atoms_in_the_cell": {"B": 13, "C": 57, "H": 43, "Si": 20}, "structure": {"method": "A learned potential's quench, last relaxed in r²SCAN+rVV10 by our DFT code.", "cubic_cell_side_angstrom": 10.068, "positions_angstrom": {"B": [[1.7, 0.67, 0.09], [8.64, 4.05, 8.31], [6.11, 8.68, 3.3], [4.22, 8.18, 7.1], [9.21, 7.63, 6.32], [5.62, 5.2, 4.29], [5.52, 7.28, 4.95], [5.12, 3.19, 4.99], [1.59, 0.92, 2.75], [1.79, 6.61, 5.44], [3.98, 9.2, 4.88], [2.8, 2.28, 2.71], [0.6, 4.79, 8.82]], "C": [[0.72, 0.69, 8.95], [4.2, 2.6, 6.11], [6.63, 6.22, 4.36], [2.99, 8.81, 1.78], [1.46, 8.84, 1.59], [3.99, 5.86, 1.62], [7.33, 1.45, 7.32], [9.37, 8.34, 0.4], [9.26, 8.14, 3.35], [1.03, 0.3, 1.43], [3.95, 7.59, 8.48], [3.23, 0.47, 6.81], [1.72, 9.9, 3.97], [1.37, 2.35, 3.44], [5.21, 0.85, 2.25], [0.81, 7.96, 0.51], [6.54, 3.44, 9.41], [1.5, 8.1, 9.21], [0.92, 9.26, 8.36], [5.5, 7.48, 6.45], [9.68, 0.83, 4.9], [8.71, 2.31, 2.45], [8.0, 3.0, 9.29], [2.73, 5.61, 6.21], [2.7, 2.59, 5.6], [1.13, 0.32, 5.28], [4.57, 0.52, 4.92], [1.96, 6.84, 3.85], [6.95, 9.53, 4.37], [6.03, 0.54, 7.16], [3.56, 9.08, 0.42], [4.53, 4.32, 4.11], [3.8, 4.59, 9.08], [0.68, 7.27, 6.36], [4.73, 8.09, 3.92], [6.6, 0.94, 9.59], [5.73, 6.14, 7.2], [8.22, 5.74, 1.79], [7.87, 1.53, 8.86], [6.53, 2.71, 4.58], [2.98, 7.98, 9.54], [1.02, 4.53, 0.3], [2.0, 1.3, 6.21], [6.7, 8.43, 1.84], [9.1, 5.5, 8.65], [5.66, 2.18, 9.61], [3.26, 9.06, 6.29], [9.1, 0.7, 9.27], [3.48, 3.15, 1.6], [0.01, 4.12, 5.03], [4.52, 1.1, 6.31], [5.97, 10.02, 8.6], [3.25, 0.51, 0.03], [8.26, 0.82, 2.23], [1.04, 3.57, 7.84], [8.46, 8.89, 6.88], [2.52, 2.49, 4.18]], "H": [[4.62, 6.36, 0.87], [3.49, 4.63, 4.15], [6.01, 7.88, 1.2], [4.82, 4.69, 9.45], [6.15, 3.97, 1.96], [7.2, 5.47, 1.52], [4.3, 3.19, 7.03], [8.78, 5.97, 9.57], [9.46, 2.6, 1.7], [0.81, 3.47, 0.53], [8.92, 7.47, 4.15], [3.61, 0.67, 9.09], [1.49, 5.97, 3.35], [4.91, 7.4, 8.99], [7.89, 3.0, 2.29], [8.79, 6.1, 7.79], [4.97, 9.74, 8.87], [3.11, 0.47, 7.87], [4.64, 8.94, 0.41], [6.3, 6.22, 8.14], [8.43, 5.32, 2.77], [0.49, 5.1, 1.05], [0.93, 6.92, 0.83], [2.0, 3.33, 8.31], [7.23, 2.47, 5.37], [6.9, 6.52, 3.36], [6.46, 4.22, 0.1], [3.76, 3.58, 8.68], [8.45, 3.01, 0.21], [2.96, 7.12, 0.14], [3.55, 5.38, 5.54], [6.23, 3.91, 8.47], [9.27, 4.52, 5.63], [5.07, 2.1, 8.7], [6.26, 5.38, 6.62], [8.5, 3.84, 7.14], [0.16, 4.83, 4.2], [7.01, 3.3, 3.82], [7.48, 6.06, 5.01], [8.51, 6.71, 6.02], [7.11, 2.48, 7.05], [6.52, 9.07, 8.64], [8.86, 5.22, 1.09]], "Si": [[6.69, 9.09, 6.2], [3.88, 5.84, 7.73], [8.9, 0.75, 6.56], [4.39, 1.76, 0.88], [9.77, 2.5, 4.05], [1.6, 4.07, 6.14], [9.15, 9.02, 8.67], [1.0, 8.35, 3.3], [5.95, 1.01, 3.92], [1.01, 6.6, 8.1], [3.47, 0.18, 3.06], [4.74, 4.28, 2.25], [9.38, 0.15, 0.93], [1.44, 8.97, 6.56], [2.86, 4.61, 0.61], [6.7, 0.23, 1.36], [3.49, 7.27, 2.79], [8.39, 7.62, 1.78], [8.63, 9.84, 3.75], [0.68, 1.78, 7.51]]}}, "density": {"method": "It's an input.", "g_per_cm3": 2.33}, "pressure": {"method": "The static pressure at that density, in r²SCAN+rVV10 by our DFT code.", "known_error": "It was within 1.5 GPa of VASP's in 19 films. It depends on the quench, and isn't a prediction of a deposited film's stress.", "gpa": 6.2}, "thermal_conductivity": {"method": "Calculated by the harmonic theory of Allen and Feldman, in r²SCAN+rVV10 without spin, by our plane-wave PAW DFT code. That relaxed the cell's atoms again at its volume, to 0.003 eV/Å, and found its force constants by perturbation theory, at 500 eV and the k-point (¼, ¼, ¼). They were interpolated to 4×4×4 wavevectors, with the long-ranged forces of the Born charges. A mode's diffusivity sums its couplings to the others by the heat flux, and we gave that sum's delta function a Gaussian's standard deviation of 2 meV, which is four spacings of the lower half of the modes. The modes have Bose–Einstein statistics, and the structure is frozen at every temperature. Anharmonicity, the long free paths of sound waves, any electrons' heat and a film's interfaces are left out.", "known_error": "It failed its check, and can read far too low. For 17 films of silicon nitride, silicon and carbon at room temperature, it gave a median 0.7 of the measured value, and 0.4 to 1.0 for eight in ten. It told them apart no better than one constant does. Hydrogenated silicon came out at a third of the measured value, and a bulk diamond-like carbon at under a tenth. Three carbon films read 0.8 to 1.5 at room temperature, and 0.4 to 0.9 at 100 K.", "cautions": ["Some of these results are doubtful; see the notes after them."], "at_300_k_w_per_m_k": 1.01, "along_x_y_and_z_at_300_k_w_per_m_k": [1.03, 0.766, 1.23], "by_temperature_w_per_m_k": {"100 K": 0.4, "150 K": 0.622, "200 K": 0.789, "250 K": 0.914, "300 K": 1.01, "400 K": 1.14, "500 K": 1.22, "600 K": 1.27}, "notes_on_the_results": {"cautions": ["In this cell, halving or doubling the Gaussian changes the value at 100 K by 21%."]}}, "dielectric_response": {"method": "Perturbation theory in r²SCAN+rVV10 by our DFT code, on a shifted 2×2×2 mesh, with the ions' part from the harmonic modes at Γ. One soft mode can dominate that part in a cell.", "known_error": "These weren't checked against measurements, and defect levels in a quenched cell's gap can inflate them. In 16 cells the electronic constant was a median 7% above that of a method in VASP, and the static one 11%.", "electronic_dielectric_constant": 5.81, "static_dielectric_constant": 7.83, "mean_born_charges_e": {"B": 1.34, "C": -1.15, "H": 0.0, "Si": 2.4}}, "run_times": ["r²SCAN+rVV10 relaxation, perturbation theory with a field and Allen–Feldman sums in our DFT code (133 atoms): 740 s on 16 vCPUs (AMD EPYC)."]}